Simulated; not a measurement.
{"formula": "SrNi2Rh", "space_group": "Pmmn", "property": "Bader charges", "method": {"name": "r²SCAN, with Bader's analysis of the density", "program": "our DFT code", "known_error": "In our tests on over 100 crystals, our DFT code's and VASP's mean charges of an element differed by 0.01 e in the median, and by about 0.3 e at most, in perchlorates, where our DFT code's match a calculation with all the electrons."}, "notes": ["A Bader charge is not an oxidation state: in a salt it's usually smaller, and in an alloy it also counts how the atoms share the space.", "Our own script averages the atoms' charges, and gives any maximum of the density on a bond between two like atoms of a non-metal or metalloid to those atoms.", "Electrons between the atoms, as in an electride, count as an atom's unless the density has a maximum there."], "caution": "The crystal's structure or ground state is in some doubt; see the notes after the results.", "structure": {"origin_choice": 2, "cell": {"a": 4.144, "b": 6.841, "c": 5.526}, "sites": [["Sr", "2a", 0.25, 0.25, 0.1049], ["Ni", "4e", 0.25, 0.0651, 0.5878], ["Rh", "2b", 0.25, 0.75, 0.3944]], "relaxed_in": "r²SCAN", "starting_structure": "a calculated one from the Alexandria database"}, "values": {"mean_charges_e": {"Sr": 1.37, "Ni": -0.3, "Rh": -0.78}, "mean_basin_volumes_Å3": {"Sr": 20.4, "Ni": 16.8, "Rh": 24.3}}, "ground_state": {"method": "r²SCAN", "program": "our DFT code", "energy_above_hull_meV_per_atom": 54, "magnetic_order": "antiferromagnetic", "kind_of_order_is_decided_in_this_method": false}, "notes_on_the_results": {"notes": ["The remaining notes are on the crystal's structure and ground state.", "Another structure of this formula, one from Alexandria in space group R-3m, lies 6 meV per atom below the crystal.", "The magnetic order is undecided, since the lowest states are too close to rank with confidence. DFT often gives a metal weak moments that the real one lacks, so this one's may not be real.", "The ground state leaves out spin–orbit coupling, which is strong on Rh, and can change or remove the moments, and with them the order and any gap."]}, "run_times": {"this_property": ["Our DFT code, r²SCAN single point with Bader charges (16 atoms, 288 k-points, spin-polarised): 82 s on 16 vCPUs (AMD EPYC)."]}}